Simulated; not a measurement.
{"formula": "Sr5La5CuNi4O20", "space_group": "P1", "property": "effective masses", "method": {"name": "r²SCAN+U without spin–orbit coupling or phonons, as the bare bands' conductivity masses, averaged over each edge's carriers at 300 K", "program": "The DFT code and BoltzTraP2 26.3.1", "known_error": "Our tests don't cover masses that fail their checks, or that are from a gap under 0.1 eV."}, "notes": ["Carrier masses, by BoltzTraP2 on the DFT code's bands in r²SCAN+U without spin–orbit coupling, whose gap is 0.05 eV. They are averaged over the carriers in all of a band edge's valleys at 300 K, with one relaxation time. Below, k is in the reciprocal axes of the conventional cell. The figures in these notes are only a guide, and aren't given as values.", "These masses can depend strongly on the U, and with the same U two codes differed by a quarter in one of our tests. Real carriers in such a crystal may hop as small polarons, which are left out.", "The remaining notes are on the crystal's structure and ground state.", "r²SCAN binds monovalent Cu in oxides too weakly against divalent Cu and the metal, by about 0.1 eV for each Cu atom in our test against measurement. So it makes Cu₂O unstable against CuO and Cu, though the real one is stable.", "r²SCAN+U can choose the wrong magnetic order, or give one to a crystal that really has none."], "caution": "Some of these results are doubtful; see the notes after them.", "structure": {"cell": {"a": 6.767, "b": 8.587, "c": 8.58, "alpha": 90.05, "beta": 67.55, "gamma": 82.69}, "sites": [["Sr", "1a", 0, 0, 0], ["Sr", "1a", -0.001, 0.5987, 0.8024], ["Sr", "1a", -0.0001, 0.1996, 0.6035], ["Sr", "1a", 0.0004, 0.3993, 0.2002], ["Sr", "1a", 0.4315, 0.8559, 0.5719], ["La", "1a", 0.4406, 0.2559, 0.7682], ["La", "1a", 0.4427, 0.0551, 0.1712], ["La", "1a", 0.4433, 0.4569, 0.3705], ["La", "1a", 0.444, 0.6545, 0.9673], ["La", "1a", 0.9889, 0.8002, 0.405], ["Cu", "1a", 0.7244, 0.7278, 0.1842], ["Ni", "1a", 0.7183, 0.9272, 0.7859], ["Ni", "1a", 0.7263, 0.3263, 0.9839], ["Ni", "1a", 0.7246, 0.1282, 0.3846], ["Ni", "1a", 0.725, 0.5264, 0.5845], ["O", "1a", 0.0318, 0.894, 0.6838], ["O", "1a", 0.0548, 0.2912, 0.8857], ["O", "1a", 0.0562, 0.0857, 0.2893], ["O", "1a", 0.0598, 0.505, 0.4804], ["O", "1a", 0.0604, 0.6961, 0.0897], ["O", "1a", 0.3753, 0.7624, 0.2821], ["O", "1a", 0.3943, 0.5482, 0.6875], ["O", "1a", 0.3972, 0.1722, 0.4817], ["O", "1a", 0.3984, 0.3574, 0.0814], ["O", "1a", 0.4002, 0.9608, 0.8875], ["O", "1a", 0.7107, 0.8308, 0.985], ["O", "1a", 0.7102, 0.5297, 0.0882], ["O", "1a", 0.7096, 0.1233, 0.8863], ["O", "1a", 0.7151, 0.4242, 0.7911], ["O", "1a", 0.7136, 0.2302, 0.1839], ["O", "1a", 0.7106, 0.7303, 0.6896], ["O", "1a", 0.7108, 0.027, 0.5918], ["O", "1a", 0.7201, 0.3266, 0.486], ["O", "1a", 0.7136, 0.9315, 0.2886], ["O", "1a", 0.7137, 0.6288, 0.3874]], "relaxed_in": "r²SCAN+U (U = 2.4 eV on Ni)", "starting_structure": "a calculated one from the Materials Project"}, "values": {"electron_mass_mₑ": null, "hole_mass_mₑ": null}, "ground_state": {"method": "r²SCAN+U", "program": "dft", "energy_above_hull_meV_per_atom": 3, "magnetic_order": "ferrimagnetic"}, "notes_on_the_results": {"notes": ["Electrons, whose edge lies at the zone-boundary point k = (0, 0.5, 0): 0.30 mₑ at 21° from the normal to the ac plane, 1.67 at 15° from the normal to the bc plane and 2.63 at 17° from [1−11], with a harmonic mean of 0.70. Their density-of-states mass, that of one band with both spins which would hold as many carriers as all their valleys do, is 0.91 mₑ. At the edge's own wavevector, the next band of its spin lies 0.49 eV higher. Among the states within 0.1 eV of the edge, that vertical distance falls to about 0.12 eV. The other spin's edge lies about 1.67 eV higher.", "Holes, whose edge lies at the zone-boundary point k = (0.5, 0.5, 0): 0.18 mₑ at 14° from [011], 1.47 at 29° from a and 1.96 at 18° from [10−1], with a harmonic mean of 0.45. Their density-of-states mass, that of one band with both spins which would hold as many carriers as all their valleys do, is 0.80 mₑ. At the edge's own wavevector, the next band of its spin lies 0.57 eV lower. Among the states within 0.1 eV of the edge, that vertical distance falls to about 0.09 eV. The other spin's edge lies about 0.69 eV lower.", "With a gap under 0.1 eV the masses are unsure, since a slight error in the levels could close it, or change a light mass greatly.", "A check of the slopes at some points suggests that the interpolation makes the electrons about 11% too heavy.", "The remaining notes are on the crystal's structure and ground state.", "The crystal has moments on Cu, which has no U, and in our tests on such compounds so narrow a gap in r²SCAN+U was typically a seventh of HSE06's."]}, "run_times": {"this_property": ["r²SCAN+U single point with band energies, 5 runs (35 atoms, 256 k-points, spin-polarised): from 5.3 min (bands at 71 k-points) to 11 min (bands at 320 k-points) on 16 vCPUs (AMD EPYC), summing to 45 min.", "BoltzTraP2, band interpolation and Boltzmann transport (35 atoms, 4 bands, 594 irreducible k-points): 9 s on 4 vCPUs (AMD EPYC).", "Together these used 12 vCPU-hours."]}}